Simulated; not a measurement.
{"formula": "BaTe", "space_group": "P6_3/mmc", "property": "point defect", "of": {"defect": "Na on Ba's site"}, "method": {"name": "r²SCAN+rVV10 supercell at one k-point, searched from several starting structures in PBEsol, corrected for its size, and set against HSE06's band edges", "program": "VASP 6.6.1, with our DFT code for the band edges and the permittivity, and pydefect 0.10.1 for the correction", "known_error": "Twenty-four acceptors' levels were 0.26 eV from measured ones on average, and mostly too deep, and localised holes were up to 0.8 eV too deep; formation energies were 0.5 eV off for Schottky and Frenkel pairs, nearly all in halides, and a like calculation of neutral oxygen vacancies was 0.8 eV off."}, "notes": ["Charges from +1 to −1 were calculated, in a supercell of 48 atoms whose images lie 9.6 Å apart. There, at one mean-value k-point, away from Γ, VASP relaxed ten defect structures with PBEsol, and then, with r²SCAN+rVV10, the best at each charge that the defect held. A relaxation stops, often at its first step in the second functional, once it is predicted to gain under 4 meV more in the first or 8 meV in the second, and that gain is counted. One that runs out of steps may have up to 50 meV left. The size correction (after Kumagai and Oba) uses a static permittivity of 9.3 to 13.2 by axis.", "Only the nearest neighbours are listed, so longer bonds may be left out.", "The remaining notes are on the crystal's structure and ground state.", "The gap in r²SCAN+rVV10 is typically 20 to 30% too narrow, by our tests."], "values": {"host_band_gap_eV": 2.01, "stable_charges": [0, -1], "further_charges_may_be_stable": true, "transition_levels": [{"charges": "0/-1", "above_valence_band_eV": 0.2, "below_conduction_band_eV": 1.81, "kind": "hole localised at the defect"}], "formation_energy_with_fermi_level_at_valence_band_top_eV": {"+1": 0.99, "0": 0.95, "-1": 1.15}, "formation_energy_with_fermi_level_in_mid_gap_eV": 0.14, "growth_for_these_energies": {"favours_the_defect": "most", "chemical_potentials_from_elements_at_0_K_eV": {"Na": -1.54, "Ba": -3.84}, "in_equilibrium_with": ["solid BaTe₂ from the Materials Project", "solid Na₂Te from the Materials Project"]}, "unpaired_electrons": {"0": 1, "-1": 0}, "capture_of_a_carrier": {"charge_before": 0, "captures": "electron", "zero_phonon_line_eV": 1.81, "relaxation_energy_eV": 0.35, "mean_phonon_energy_meV": 13, "huang_rhys_factor": 26.6, "classical_barrier_to_nonradiative_capture_eV": 1.51, "emission_peak_if_radiative_eV": 1.46, "emission_width_at_300_K_eV": 0.32}}, "structure": {"cell": {"a": 4.803, "c": 8.586}, "sites": [["Ba", "2c", "1/3", "2/3", 0.25], ["Te", "2a", 0, 0, 0]], "relaxed_in": "r²SCAN+rVV10", "starting_structure": "a calculated one from the Alexandria database"}, "ground_state": {"method": "r²SCAN+rVV10", "program": "our DFT code", "energy_above_hull_meV_per_atom": 79, "magnetic_order": "none"}, "notes_on_the_results": {"notes": ["Aligned by the mean electrostatic potential, HSE06's valence-band top lies 0.24 eV below r²SCAN+rVV10's, and its conduction-band bottom 0.24 eV above r²SCAN+rVV10's, whose gap is 1.53 eV with the supercell's settings. These values leave out spin–orbit coupling, which narrows the ground state's gap by 0.09 eV. Unless it is said below, a deep level stays put while those edges move, so its depth changes by that edge's shift.", "At the level (0/−1) the hole is localised on a pair of Te that were 4.29 Å apart. Its energy is taken from the orbital that it empties, in the distorted cell with that orbital filled, since r²SCAN would spread it out, and moves with the valence-band top from r²SCAN to HSE06. It isn't known whether the defect can turn positive, since no starting structure put a second hole into the first one's distortion.", "At a charge of −1, it has 6 Te at 3.51 Å, where Ba had 6 Te at 3.51 Å. At a charge of 0 the defect has the localised hole. It is shared by two Te, which close from 4.29 to 3.87 Å and hold 37% of its orbital each.", "At a charge of +1 it or the atoms near it can rearrange, but the best such structure that was found misses being stable by 0.04 eV where it comes nearest: it has 6 Te at 3.26 to 3.36 Å, where Ba had 6 Te at 3.51 Å, and lies 0.4 Å off the site, and 2 Te atoms have moved 0.7 to 0.8 Å towards the defect's site, and two Te have formed a bond of 2.87 Å.", "At a charge of 0 the defect can capture an electron from the conduction-band bottom, which frees 1.81 eV. The atoms then move, by 4.9 amu^½ Å in mass-weighted distance, and give 0.35 eV to phonons, so the emission peaks at 1.46 eV. Of that relaxation, 0.05 eV is the correction for the cell's size, mostly for the ions' polarisation beyond it. The motion and its forces are only those within the cell. By the forces that set off that motion, the phonons' mean energy is 13 meV, and so the Huang–Rhys factor is 27. That makes the band 0.16 eV wide at half its height in the cold, and 0.32 eV at 300 K. The two states' parabolas cross 1.5 eV up, which is the classical barrier to capture without light. Any error in HSE06's gap passes into these energies. Stiff modes rule the phonons' mean energy, so the Huang–Rhys factor is a lower bound. In our tests in GaN, this method's emission peaks were 0.15 to 0.9 eV too low.", "With the Fermi level less than 0.86 eV below the conduction-band bottom its energy is below zero, so it would form until it had pushed the Fermi level back.", "The remaining notes are on the crystal's structure and ground state.", "The crystal lies 79 meV per atom above another structure of this formula, a measured one (COD 9008602) in space group Fm-3m."]}, "run_times": {"this_property": ["Our DFT code, r²SCAN single point, 2 runs (4 atoms): 4 s (75 k-points) and 5 s (320 k-points) on 4 vCPUs (AMD EPYC).", "Our DFT code, r²SCAN single point with band energies, 3 runs (4 atoms): from 5 s (75 k-points, bands at 19 k-points) to 7 s (144 k-points, bands at 4 k-points) on 4 vCPUs, summing to 19 s.", "Our DFT code, HSE06 single point with band energies (4 atoms, 75 k-points, bands at 1 k-point): 20 s on 16 vCPUs (Intel Xeon).", "Our DFT code, r²SCAN DFPT Γ-point phonons, permittivity and Born charges with their ground state (4 atoms, 144 k-points, 405-point k-mesh for the density and further k-points of its own for the field's response): 99 s on 4 vCPUs (Intel Xeon).", "pydefect, finite-size charge corrections, 16 runs: 2 to 6 s each on 4 vCPUs, summing to 53 s.", "Its runs, timed or not, include those on the perfect crystal, and any on an element, but not those behind its hull of competing phases."]}}